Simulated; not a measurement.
{"formula": "MgNi9Sb2", "space_group": "P4/mmm", "property": "Bader charges", "method": {"name": "r²SCAN, with Bader's analysis of the density", "program": "our DFT code", "known_error": "In our tests on over 100 crystals, our DFT code's and VASP's mean charges of an element differed by 0.01 e in the median, and by about 0.3 e at most, in perchlorates, where our DFT code's match a calculation with all the electrons."}, "notes": ["Sites are numbered by element in the order of the structure's list, and are given only where an element's atoms differ by 0.05 e or more.", "A Bader charge is not an oxidation state: in a salt it's usually smaller, and in an alloy it also counts how the atoms share the space.", "Our own script averages the atoms' charges, and gives any maximum of the density on a bond between two like atoms of a non-metal or metalloid to those atoms.", "Electrons between the atoms, as in an electride, count as an atom's unless the density has a maximum there.", "The values leave out spin–orbit coupling.", "The remaining notes are on the crystal's structure and ground state.", "r²SCAN can give a metal moments that are too large, or that the real one lacks, and can choose the wrong order."], "values": {"mean_charges_e": {"Mg": 1.59, "Ni": -0.25, "Sb": 0.34}, "charges_of_unlike_sites_e": {"Ni1": -0.46, "Ni2": -0.1, "Ni3": -0.13, "Ni4": -0.34}, "mean_basin_volumes_Å3": {"Mg": 4.8, "Ni": 12.3, "Sb": 16.0}}, "structure": {"cell": {"a": 3.673, "c": 10.923}, "sites": [["Mg", "1a", 0, 0, 0], ["Ni", "1c", 0.5, 0.5, 0], ["Ni", "2e", 0, 0.5, 0.5], ["Ni", "2h", 0.5, 0.5, 0.3355], ["Ni", "4i", 0, 0.5, 0.1629], ["Sb", "2g", 0, 0, 0.3272]], "relaxed_in": "r²SCAN", "starting_structure": "a calculated one from the Alexandria database"}, "ground_state": {"method": "r²SCAN", "program": "our DFT code", "energy_above_hull_meV_per_atom": 59, "magnetic_order": "ferromagnetic"}, "run_times": {"this_property": ["Our DFT code, r²SCAN single point with Bader charges (12 atoms, 588 k-points, spin-polarised): 59 s on 16 vCPUs (AMD EPYC)."]}}